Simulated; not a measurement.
{"formula": "MnPdCuGa", "space_group": "F-43m", "property": "magnetocrystalline anisotropy and orbital moments", "method": {"name": "r²SCAN with spin–orbit coupling, by second variation with a local stand-in for r²SCAN's exchange–correlation kernel in the spins' response", "program": "dft", "known_error": "We haven't tested its orbital moments against measurements."}, "notes": ["Orbital moments are means over a site's atoms, within atomic spheres, in second variation, and positive where parallel to the atom's spin.", "The finest k-mesh has 729 points, with 44 empty bands and a smearing of 0.1 eV.", "The remaining notes are on the crystal's structure and ground state.", "r²SCAN can give a metal moments that are too large, or that the real one lacks, and can choose the wrong order."], "values": {"anisotropy_constant_MJ_per_m3": null, "spin_magnetisation_T": 0.88, "orbital_moments_μB": {"spins along a": {"Mn": 0.005, "Pd": 0.01, "Cu": 0.004}}}, "structure": {"cell": {"a": 6.06}, "sites": [["Mn", "4a", 0, 0, 0], ["Pd", "4c", 0.25, 0.25, 0.25], ["Cu", "4d", 0.75, 0.75, 0.75], ["Ga", "4b", 0.5, 0.5, 0.5]], "relaxed_in": "r²SCAN", "starting_structure": "a calculated one from the Open Quantum Materials Database"}, "ground_state": {"method": "r²SCAN", "program": "dft", "energy_above_hull_meV_per_atom": 50, "magnetic_order": "ferromagnetic"}, "notes_on_the_results": {"notes": ["Spin–orbit coupling is added to the collinear state by second variation. In r²SCAN the spin moments within atomic spheres are Mn 3.99, Pd 0.14, Cu 0.05, Ga −0.05 μB.", "The crystal and its order are cubic, so to second order in the coupling no direction is favoured. The fourth-order constant that is left isn't calculated. In a metal it is usually some hundredths of a MJ/m³, but can be much more where an atom has a large orbital moment."]}, "run_times": {"this_property": ["r²SCAN single point with force-theorem magnetic anisotropy (4 atoms, 9×9×9 k-mesh, spin-polarised): 36 s on 4 vCPUs (Intel Xeon)."]}}